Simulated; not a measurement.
{"formula": "SrMg2FeH8", "space_group": "P-3m1", "property": "band gap under pressure", "method": {"name": "r²SCAN, from cells of slightly less and more volume with the shape and atoms relaxed, at 0 K", "program": "dft", "known_error": "In our tests of r²SCAN on nine mostly stiff crystals without moments, the gap's dE/d ln V was on average 1.0 eV from the measured one and its dE/dP 7 meV per GPa, though a soft crystal's error per GPa can be many times that."}, "notes": ["The remaining notes are on the crystal's structure and ground state.", "The gap in r²SCAN is typically 20 to 30% too narrow, by our tests."], "values": {"gap_slope_with_pressure_meV_per_GPa": 17.8, "gap_slope_with_log_volume_eV": -1.02, "least_direct_gap_slope_with_log_volume_eV": -1.3, "hydrostatic_bulk_modulus_GPa": 57.0}, "structure": {"cell": {"a": 4.468, "c": 6.539}, "sites": [["Sr", "1a", 0, 0, 0], ["Mg", "2d", "1/3", "2/3", 0.3791], ["Fe", "1b", 0, 0, 0.5], ["H", "2d", "1/3", "2/3", 0.0882], ["H", "6i", 0.1611, 0.8389, 0.643]], "relaxed_in": "r²SCAN", "starting_structure": "a calculated one from the Materials Project"}, "ground_state": {"method": "r²SCAN", "program": "dft", "energy_above_hull_meV_per_atom": 0, "band_gap_eV": 2.25, "magnetic_order": "none"}, "notes_on_the_results": {"notes": ["With 2% less and more volume (steps of 0.02 in ln V), and the shape and atoms relaxed, the pressure changes by +1.19 and −1.09 GPa, which is a bulk modulus of 57.0 GPa. Each 1% of volume changes a by 0.29% and c by 0.42%.", "The r²SCAN gap changes by +20 meV when squeezed and by −20 meV when stretched, so dE/d ln V is −1.02 eV and dE/dP is 17.8 meV per GPa.", "The least direct gap changes by +26 meV when squeezed and by −26 meV when stretched, so its dE/d ln V is −1.30 eV and its dE/dP is 22.9 meV per GPa."]}, "run_times": {"this_property": ["r²SCAN relaxation in a fixed cell, 5 runs (12 atoms, 450 k-points): from 6 s (3 steps) to 12 s (4 steps) on 16 vCPUs (AMD EPYC), summing to 44 s.", "r²SCAN single point with band energies, 3 runs (12 atoms, 100 k-points, bands at 48 k-points): 7 s each on 4 vCPUs (AMD EPYC), summing to 21 s.", "Together these used 13 vCPU-minutes."]}}